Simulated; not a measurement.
{"formula": "AgZnF5", "space_group": "C2/c", "property": "spin–orbit splittings at the band edges", "method": {"name": "r²SCAN with spin–orbit coupling", "program": "dft", "known_error": "In our tests on 11 semiconductors with no atom heavier than tellurium, r²SCAN's split-off energies were typically 5% under the measured ones (in Carrier and Wei, arXiv:cond-mat/0403409), while its gaps are usually too narrow, and its spin splittings have had only one test against measurement (Sakano et al., arXiv:1205.3005)."}, "notes": ["The bands, and so the gap, were made self-consistent with spin–orbit coupling, with no atom moved.", "The crystal has an inversion, which with time reversal keeps every level twofold, so no band's spins are split.", "Coordinates of k are in the reciprocal axes of the conventional cell."], "caution": "The crystal's structure or ground state is in some doubt; see the notes after the results.", "structure": {"cell": {"a": 8.927, "b": 6.127, "c": 8.518, "beta": 119.87}, "sites": [["Ag", "4a", 0, 0, 0], ["Zn", "4e", 0, 0.5062, 0.25], ["F", "4e", 0, 0.8089, 0.25], ["F", "8f", 0.0325, 0.3041, 0.4412], ["F", "8f", 0.2536, 0.4766, 0.841]], "relaxed_in": "r²SCAN", "starting_structure": "a calculated one from the Alexandria database"}, "values": {"r²SCAN_gap_without_the_coupling_eV": 0.23, "r²SCAN_gap_with_the_coupling_eV": 0.24, "valence_top_at": "zone-boundary point k = (0.5, 0.5, 0)", "conduction_bottom_at": "zone-boundary point k = (1, 0, 0)", "valence_spin_splitting_meV": 0, "valence_spin_splitting_coefficient_α_eV_Å": 0, "conduction_spin_splitting_meV": 0, "conduction_spin_splitting_coefficient_α_eV_Å": 0}, "ground_state": {"method": "r²SCAN", "program": "dft", "energy_above_hull_meV_per_atom": 77, "magnetic_order": "none"}, "notes_on_the_results": {"notes": ["Without the coupling, neither edge is a threefold level that lies clear of the other bands, so no split-off energy is given.", "The remaining notes are on the crystal's structure and ground state.", "The crystal's relaxation moved far from the starting structure.", "Another structure of this formula, one from the Materials Project in space group P-1, lies 10 meV per atom below the crystal.", "In r²SCAN, a gap as narrow as this crystal's is often half the real one, or less."]}, "run_times": {"this_property": ["r²SCAN+SOC single point with band energies (14 atoms, 75 k-points, with a search for the band edges over many further k-points): 7 s on 16 vCPUs (AMD EPYC)."]}}